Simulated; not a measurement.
{"formula": "Ti10CrSb5", "space_group": "I422", "property": "orbital make-up of the electronic states", "method": {"name": "r²SCAN, with Löwdin's projections of the states", "program": "our DFT code", "known_error": "In our tests on 61 crystals, our DFT code and VASP agreed within 0.05 eV on a centre and 1 point on a share nine times in ten, but another choice of orbitals often changes a share by 10 to 60% of itself, and typically moves a centre by 0.1 eV, or by 0.3 for an early metal's d and 0.7 for a metal's p."}, "notes": ["Our DFT code projects the states on free atoms' orbitals, made orthogonal by Löwdin's method, and our own script averages over energy, so counts and shares are approximate.", "A shell's centre is the mean energy of the middle 80% of its filled states, over all its element's atoms, and its marks are the means around their 10% and 90% points. Its count includes its share of the bonds, so a formally empty shell has one too.", "Energies are from the Fermi level, and states are counted down to −17 eV. A shell may have gaps between its marks, so its centre is a mean and needn't be a level. Weight in a distant band can pull a mark far out, and the centre too.", "Densities of states are of both spins, and are converged to about 5%, except beside narrow peaks and in dips. Those at the Fermi level are averaged over about 0.1 eV, so beside a steep edge they take in its tail.", "The rest of the states lies in shells that aren't named, such as most elements' outer s, or in no orbital, as between the atoms. Most metals' empty p shells aren't projected on, so their neighbours' counts and shares take in part of that weight.", "These states are calculated without spin–orbit coupling, which would split Sb 5p.", "The remaining notes are on the crystal's structure and ground state.", "r²SCAN puts the magnetic metals Cr, Fe and Co too low in energy beside many of their compounds, so one that has been made can seem unstable, most of all where that element is among its competing phases.", "r²SCAN can give a metal moments that are too large, or that the real one lacks, and can choose the wrong order."], "values": {"filled_shells": {"Ti 3d": {"electrons_per_atom": 3.0, "centre_eV": -1.45, "lower_mark_eV": -4.3, "upper_mark_eV": -0.3}, "Cr 3d": {"electrons_per_atom": 5.1, "centre_eV": -1.95, "lower_mark_eV": -3.7, "upper_mark_eV": -0.6}, "Sb 5s": {"electrons_per_atom": 1.5, "centre_eV": -10.48, "lower_mark_eV": -11.3, "upper_mark_eV": -8.1}, "Sb 5p": {"electrons_per_atom": 3.8, "centre_eV": -3.89, "lower_mark_eV": -5.6, "upper_mark_eV": -2.2}}, "states_at_the_fermi_level_per_eV_per_atom": 0.78, "mean_states_per_eV_per_atom_in_ranges_from_the_fermi_level": {"−1.5 to 0 eV": 1.03, "−0.3 to 0 eV": 0.81, "0 to 0.3 eV": 0.79, "0 to 1.5 eV": 1.0}, "shares_at_the_fermi_level_percent": {"Ti 3d": 83, "Cr 3d": 6, "Sb 5p": 3, "the rest": 8}, "states_at_the_fermi_level_per_eV_per_atom_of_its_element": {"Ti 3d": 1.04, "Cr 3d": 0.78, "Sb 5s": 0.008, "Sb 5p": 0.073}}, "structure": {"cell": {"a": 10.49, "c": 5.283}, "sites": [["Ti", "4c", 0, 0.5, 0], ["Ti", "16k", 0.0758, 0.2198, 0.7633], ["Cr", "2a", 0, 0, 0], ["Sb", "2b", 0, 0, 0.5], ["Sb", "8j", 0.337, 0.837, 0.25]], "relaxed_in": "r²SCAN", "starting_structure": "a calculated one from the Materials Project"}, "ground_state": {"method": "r²SCAN", "program": "our DFT code", "energy_above_hull_meV_per_atom": 18, "magnetic_order": "antiferromagnetic"}, "notes_on_the_results": {"notes": ["Within 1.5 eV of the Fermi level the density of states, per eV and atom and averaged over about 0.1 eV, is highest (1.61) at −0.80 eV. It stays above half of that from −1.08 to −0.18 eV. Within 1.5 eV of the Fermi level it is lowest (0.53) at the lower end of that range."]}, "run_times": {"this_property": ["Our DFT code, r²SCAN single point with density of states (32 atoms, 112 k-points, 637-point k-mesh for the density of states, spin-polarised): 7.8 min on 16 vCPUs (AMD EPYC)."]}}